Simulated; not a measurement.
{"step": "MoCl4* + Zn* → MoCl3* + ZnCl*", "face": "Mo(110)", "about": "Part of a network of reactions for the thermal atomic layer deposition of Mo on itself. The slab was cut from the crystal at rev-vdW-DF2's lattice (a = 3.149 Å), and is 6.7 Å thick, with its lowest 50% of atoms held. In rev-vdW-DF2's tests of this slab with Cl, CO and an adatom, a finer k-mesh than the energies' moved an energy of adsorption by up to 0.03 eV (1.5%), a wider cell (where the site was the same) by 0.02 eV (0.8%), and more held layers by 0.02 eV (0.9%), where the percentages are of those energies' mean size. ", "method": "Plane-wave PAW DFT in our DFT code. rev-vdW-DF2 made the structures and vibrations, from starts that learned potentials proposed, and r²SCAN+rVV10, optB88-vdW and RPBE are single points on those structures. optB88-vdW is close kin to rev-vdW-DF2, so their agreement shows little, and RPBE has no dispersion, so it binds large fragments too weakly. A star marks what is adsorbed. Each fragment is alone in its cell on a clean face, where a film that grows is crowded and rough. Energies are electronic, with no zero-point energy unless they say so. The slab is Mo64, with its lowest 32 atoms held, in a cell of 1.12 nm² by 22.5 Å, with a dipole correction. Its k-mesh is 2×2 shifted for structures and 3×3 for energies, which are extrapolated from a Gaussian smearing of 0.2 eV. Each energy had a search for lower electronic states. rev-vdW-DF2's also tested for a magnet, and the other methods have spin only where it found one. Wavenumbers are with the slab held still, so by the reduced mass the stretch of a bond to one of its atoms is too low, by up to about half where that atom is much the lighter. Reactants and products are each at their lowest found, and apart, from runs that aren't among those timed here. For a metal complex that any cycle doses, a whole silane, H2, O2, O3 and N2O, that is only among the forms in which it lands from the gas. Atoms count as bonded within 1.22 times the sum of their covalent radii plus 0.1 Å, and hollows of different stacking aren't told apart.", "search": "The learned potential PET-MAD began 36 scans and 80 guesses with the bonds half made, and refined the lowest, which it also tried at 24 other places. Another learned potential climbed from 32 copies of the lowest tops. DFT tried 1 of the lowest paths, and a lower one may exist. Moves between sites and conformers are taken to be faster than the step. One calculator jumped between all these structures, which is the likely cause of any warning on its trajectory's energy.", "known_errors": ["Against 15 barriers of small molecules on Ru, Rh, Ir and NiAl, derived from measurements (three are those of functionals that match molecular beams, one of them RPBE), the mean absolute error was 0.41 eV (46% of the mean size) in rev-vdW-DF2, 0.50 (55%) in r²SCAN+rVV10, 0.35 (39%) in optB88-vdW and 0.16 (18%) in RPBE. On average rev-vdW-DF2 put the 7 from the gas 0.56 eV (77%) too low, the 5 splittings on the surface 0.29 eV (31%) too low and the 3 recombinations 0.28 eV (22%) too high. In rev-vdW-DF2, 29 differences between them of over 0.2 eV (0.87 on average) were 58% off, and 86% had the right sign. So rev-vdW-DF2 missed our pass mark (0.2 eV and 25%, with differences under 50% off and 85% right in sign). RPBE met it. Trends between faces are barely tested. No measured case had a halogen, a precursor or a large ligand, or was on Mo or a silicide.", "In all 26 whole reactions that were checked against tabulated enthalpies (of metal halides, carbonyls and RuO₄), all four methods put the way from the gaseous precursor to the film too far uphill, by a mean 1.6 to 1.9 eV a molecule (47% to 57% of the mean size). Their spread doesn't show this error, and how it's shared among the steps is unknown.", "A random 162 steps were searched again on PET-MAD alone, about three times as hard and from another seed. In rev-vdW-DF2 its top was over 0.1 eV lower (about 14% of a typical barrier) in 24, and that much higher in 11. Only 10 of the lower ones were converged saddles that lead to the products, and those were at most 0.5 eV lower.", "As a test of the program alone, VASP made r²SCAN+rVV10 single points on the same structures for 1099 steps of smaller fragments without spin. Its barriers differed from our DFT code's by a mean 0.004 eV (0.6% of their mean size), and by at most 0.03."], "outcome": "On the lowest proposed path DFT couldn't converge this step's saddle, so the barrier is only an estimate, which may be too high or too low. The top is no stationary point: DFT relaxed it with its reacting coordinates held where PET-MAD's path was highest, and with springs on any other bond within the adsorbate that was about to part. ", "reaction_energy_eV": {"rev-vdW-DF2": 0.86, "r²SCAN+rVV10": 0.89, "optB88-vdW": 0.82, "RPBE": 0.55, "range": "0.34 eV, 44% of their mean size (0.07 eV without RPBE)", "signs": "agree"}, "in_rev-vdW-DF2": {"apart": {"MoCl4*": "Mo to 4 Mo; Cl to 1 Mo (×2); Cl to 3 Mo (×2)", "Zn*": "Zn to 4 Mo", "MoCl3*": "Mo to 3 Mo; Cl to 2 Mo (×2)", "ZnCl*": "Zn to 3 Mo; Cl to 1 Mo"}, "at_the_top": {"bonds_to_the_slab_Å": {"Mo1–Mo(s)": [2.53, 2.53, 2.77, 3.06], "Cl2–Mo(s)": [2.55, 2.68], "Cl3–Mo(s)": [2.49], "Cl4–Mo(s)": [2.42, 2.94, 2.95], "Cl5–Mo(s)": [2.55, 2.68], "Zn6–Mo(s)": [2.62, 2.76, 2.77]}, "own_bonds_Å": {"Mo1–Cl2": 2.58, "Mo1–Cl3": 2.86, "Mo1–Cl4": 2.87, "Mo1–Cl5": 2.58, "Cl3–Zn6": 2.68}, "bader_charge_e": -1.75, "bader_charges_e": {"Mo1": 0.6, "Cl2": -0.6, "Cl3": -0.63, "Cl4": -0.6, "Cl5": -0.6, "Zn6": 0.07}, "work_function_eV": {"clean": 4.84, "with_it": 4.51}, "d_band_centre_of_the_bonded_atoms_when_clean_eV": -0.21, "largest_move_of_a_slab_atom_Å": 0.2, "wavenumbers_cm-1": "140i 99i 45 48 59 69 73 79 98 119 132 153 159 177 210 221 231 258", "structure_Å": "Mo1 0.00 0.00 1.99; Cl2 1.02 2.36 2.25; Cl3 2.27 -1.61 2.66; Cl4 -2.34 1.65 2.21; Cl5 -1.89 -1.74 2.26; Zn6 4.42 -3.12 2.12; Mo(s) -0.62 -1.51 0.06; Mo(s) -1.56 1.10 -0.01; Mo(s) 2.01 -1.43 0.18; Mo(s) 1.22 1.08 0.06; Mo(s) 0.24 3.67 0.05; Mo(s) -4.28 1.13 0.06; Mo(s) -2.49 3.65 0.06; Mo(s) -3.38 -1.46 0.05; Mo(s) 5.74 -4.06 0.05; Mo(s) 4.85 -1.42 -0.02; Mo(s) 2.95 -4.10 -0.02"}}, "notes": ["In rev-vdW-DF2, r²SCAN+rVV10, optB88-vdW the top lies below the reactants or the products, so the barrier is only the rise to the higher of those."], "run_times": ["a search for a fragment's poses with the learned potential PET-MAD (69 atoms): 373 s on 16 vCPUs (AMD EPYC).", "a search for a step's saddles with the learned potential PET-MAD (70 atoms): 3,021 s on 16 vCPUs (Intel Xeon).", "rev-vdW-DF2 search for a saddle and its ends in our DFT code, with the learned potential PET-MAD choosing the steps (70 atoms): 1,627 s on 16 vCPUs (Intel Xeon).", "rev-vdW-DF2 relaxation of a slab in our DFT code (64 atoms): 29 s on 16 vCPUs (AMD EPYC).", "rev-vdW-DF2 single point on a slab in our DFT code, with a search for lower electronic states, 3 runs (64 to 70 atoms): 19 to 781 s each on 16 vCPUs (AMD EPYC, Intel Xeon).", "r²SCAN+rVV10 single point on a slab in our DFT code, with a search for lower electronic states, 2 runs (64 to 70 atoms): 123 to 126 s each on 16 vCPUs (AMD EPYC).", "optB88-vdW single point on a slab in our DFT code, with a search for lower electronic states, 2 runs (64 to 70 atoms): 37 to 93 s each on 16 vCPUs (AMD EPYC, Intel Xeon).", "RPBE single point on a slab in our DFT code, with a search for lower electronic states, 2 runs (64 to 70 atoms): 32 to 35 s each on 16 vCPUs (AMD EPYC).", "searches for saddles and their ends with a learned potential, and not DFT (70 atoms): 19 s on one shared H100.", "rev-vdW-DF2 force constants of an adsorbate by finite differences in our DFT code (70 atoms): 777 s on 16 vCPUs (Intel Xeon)."]}